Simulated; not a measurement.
{"material": "amorphous SiO₂/largely crystalline HfO₂ with an oxide layer of 75% Gd and 25% B", "family": "dipole layers between amorphous silica and largely crystalline hafnia", "design": {"dopant": "B", "codopant": "Gd", "share": 75}, "added_cations_1e14_per_cm2": {"B": 1.81, "Gd": 5.44}, "method": "Learned potentials made this structure. NEP89 quenched the two films, and PET-MAD relaxed them, and then, with every mass set to 25 u, melted the middle of the stack at 5000 K, held it at 3200 K for 4.5 ps, cooled it to 1400 K in 9 ps and then to 100 K, and relaxed it. r²SCAN in VASP at 420 eV (PAW, Γ point, dipole correction) then relaxed it for up to 12 steps, towards 0.12 eV/Å. Atoms tagged 0 stayed where the potentials put them, and those tagged 2 moved as one body. A threshold shift is the vacuum step of a blank, which is the same stack with a layer of HfO₂, less this stack's. The learned potential is poor for open 4f shells, so it melted Y in place of Gd, and only the DFT relaxation tells the two apart. There Gd is trivalent, with its 4f electrons held in the core, so their levels are left out of the gap. Our DFT code has no PAW file of Eu, Gd or Yb with 4f in the core, so VASP calculated these cells. The undoped ones are our DFT code's.", "check_against_measurements": "This method missed its check: for six elements, differences between mean shifts were 0.32 V off, where 0.25 was allowed and predicting no change gives 0.44. That supports a large change's direction, and not its size. The other quantities are unchecked. No measured shift was compared for B. Measured with Gd alone, in other stacks: about −0.35 V from a cap of unknown dose, though +0.11 V without the gate's silicon overlayer (Caraveo-Frescas et al., Applied Physics Letters, 2012).", "limits": "There is no silicon channel, gate metal or fixed charge, and the layer was put at the interface by hand. The potentials have no explicit long-range electrostatics. PET-MAD's energies favour large dipoles more than r²SCAN's do, so it probably exaggerates differences between layers. The slab's free faces can set its gap. The melt's height is fixed by an assumed volume for each oxide, which the added thickness mostly repeats.", "note": "This is one small glass. Its step scatters from glass to glass by 0.6 to 1.2 V, depending on the layer, so only the mean of many is a prediction. A state's shares are of its weight inside VASP's PAW spheres, and another division would give other shares.", "zero_of_the_shifts": "The blank only adds HfO₂ to HfO₂, which should shift nothing, yet its vacuum step lies 0.26 ± 0.05 V from that of the stack with no layer, for an unknown cause. So the zero of these shifts is unsure by about that much, and those from the blank were mostly more negative than the measured ones.", "threshold_shift_of_all_cells_V": {"mean": -0.361, "standard_error": 0.087, "cells": 128, "mean_from_the_stack_with_no_layer": -0.096}, "r2SCAN": {"vacuum_step_hafnia_less_silica_eV": -1.752, "slab_gap_eV": 4.245, "highest_filled_state_shares": {"Si": 0.0, "O": 0.92, "Hf": 0.06, "Gd": 0.01, "B": 0.0}, "lowest_empty_state_shares": {"Si": 0.0, "O": 0.12, "Hf": 0.88, "Gd": 0.0, "B": 0.0}, "threshold_shift_V": -0.089, "largest_force_left_eV_per_angstrom": 0.099, "dopants": {"B": {"effective_coordination_number": 2.97, "oxygen_bond_angstrom": 1.383, "share_of_its_oxygens_on_Si": 0.0, "share_of_its_oxygens_on_Hf": 0.83}, "Gd": {"effective_coordination_number": 5.15, "oxygen_bond_angstrom": 2.288, "share_of_its_oxygens_on_Si": 0.5, "share_of_its_oxygens_on_Hf": 0.54}}, "Si_O_Si_bridges": 43, "oxygens_on_one_Si": 10, "O_O_bonds": 0}, "structure_from_the_learned_potentials": {"cell_angstrom": [10.5, 10.5, 29.0], "elements": "Si O O O O Si Si O O O Si O Si O O Si Si O Si Si O O O O O O O Si O O Si O O O O O O O Si O Si Si O O Si O Si O O O O Si O O O O Si O O O Si O O Si O O Si O O Si Si Si O O O O Hf O O Hf Hf O O O O O Hf O O O O O Hf O O O Hf O O O O O O Hf O O Hf Hf Hf O O O O O Hf O O Hf Hf Hf O O Hf O O Hf O O O O Hf Hf O O Hf O Hf O Hf Hf O Hf Hf O Gd Gd O O O O O O O Gd Gd Gd O O O B Gd O B O", "tags": "11111010010010001101010101001101001111001001101010010010000111100101101111211121121112111212112221221111212212122111111222222121212211222212222211111111111111111111", "positions_angstrom": [[0.119, 4.567, 10.714], [8.264, 9.988, 12.055], [4.575, 0.391, 11.576], [8.418, 1.621, 13.388], [1.884, 4.012, 14.195], [1.683, 9.349, 5.83], [9.181, 6.832, 9.526], [3.358, 4.165, 8.426], [4.925, 0.256, 5.588], [8.357, 7.964, 10.343], [9.61, 0.079, 6.015], [5.833, 0.377, 8.055], [4.258, 1.998, 11.243], [0.012, 7.313, 8.707], [5.95, 8.423, 5.258], [5.747, 9.278, 8.325], [8.438, 2.928, 9.739], [5.685, 5.711, 11.532], [7.364, 8.308, 6.103], [6.53, 4.286, 11.614], [2.105, 6.207, 7.674], [3.143, 2.615, 12.273], [8.967, 1.576, 5.837], [3.668, 9.03, 15.837], [4.511, 8.769, 7.379], [5.65, 9.063, 9.927], [7.072, 8.589, 7.686], [4.584, 9.181, 5.785], [8.206, 1.721, 10.765], [2.152, 10.013, 12.294], [1.116, 0.447, 8.135], [5.541, 2.967, 11.496], [8.209, 4.13, 6.527], [3.106, 8.949, 5.107], [6.402, 4.212, 15.921], [3.217, 5.401, 12.272], [7.428, 4.098, 10.258], [5.795, 9.23, 12.898], [8.014, 2.541, 6.759], [8.266, 6.064, 8.427], [8.913, 8.49, 11.788], [0.682, 6.831, 7.302], [0.907, 7.991, 6.224], [10.489, 0.882, 11.771], [5.115, 9.272, 11.438], [1.533, 2.036, 8.12], [8.903, 0.994, 11.993], [8.243, 2.182, 8.331], [1.531, 5.007, 10.042], [2.145, 10.183, 7.142], [6.48, 2.259, 6.351], [0.922, 10.116, 11.294], [10.131, 0.107, 7.572], [10.202, 5.732, 6.646], [0.055, 3.948, 12.174], [7.892, 6.78, 5.933], [8.597, 5.654, 6.877], [3.987, 2.076, 7.16], [8.492, 9.428, 5.695], [9.686, 5.897, 10.734], [4.879, 4.558, 15.472], [3.771, 6.339, 9.797], [9.935, 3.52, 9.666], [5.31, 1.259, 6.792], [0.48, 10.253, 5.136], [3.652, 1.979, 9.755], [3.064, 2.584, 8.358], [1.226, 10.369, 9.68], [4.115, 7.954, 11.699], [2.675, 5.5, 8.993], [4.189, 6.348, 11.364], [3.118, 4.013, 13.164], [2.342, 5.523, 18.154], [7.11, 2.404, 19.204], [1.997, 9.276, 22.079], [7.059, 7.691, 19.165], [4.39, 0.273, 16.623], [0.314, 4.189, 17.159], [8.996, 9.276, 22.078], [7.546, 9.066, 17.709], [2.093, 6.613, 19.775], [3.748, 8.95, 23.892], [1.208, 8.336, 19.46], [3.742, 2.553, 20.093], [0.301, 0.459, 20.24], [1.993, 1.304, 21.878], [10.114, 6.054, 16.801], [0.207, 5.721, 20.107], [3.742, 5.318, 20.291], [5.496, 4.025, 22.078], [9.84, 2.85, 18.943], [8.997, 4.028, 22.081], [5.501, 6.422, 19.71], [5.517, 4.826, 18.421], [3.746, 1.258, 23.832], [0.245, 6.51, 23.842], [3.748, 10.389, 22.361], [7.272, 5.356, 20.306], [7.247, 6.508, 23.837], [1.998, 4.028, 22.076], [9.163, 10.178, 18.4], [7.224, 0.119, 20.292], [3.785, 10.484, 20.199], [5.456, 1.146, 19.649], [0.249, 3.698, 23.891], [8.377, 7.745, 13.117], [5.496, 7.804, 23.468], [0.246, 10.391, 22.362], [7.322, 3.726, 17.683], [7.245, 3.699, 23.893], [1.693, 2.832, 18.442], [0.246, 8.952, 23.891], [8.994, 1.305, 21.881], [4.525, 1.93, 17.885], [3.676, 3.906, 18.595], [1.042, 7.591, 16.646], [3.062, 1.109, 15.289], [8.901, 1.2, 19.748], [8.812, 6.462, 19.705], [8.996, 7.805, 23.468], [8.998, 6.556, 21.884], [3.748, 6.508, 23.84], [5.496, 2.553, 23.467], [5.494, 1.304, 21.881], [0.246, 1.258, 23.834], [2.196, 1.132, 19.71], [7.245, 8.95, 23.892], [9.382, 7.635, 18.019], [5.494, 6.552, 21.884], [4.016, 7.455, 18.817], [8.997, 2.553, 23.467], [1.996, 7.806, 23.471], [8.573, 5.272, 18.014], [7.306, 8.262, 15.907], [0.247, 5.143, 22.368], [5.498, 9.275, 22.075], [3.747, 5.142, 22.366], [7.247, 1.257, 23.838], [0.499, 9.192, 17.922], [7.247, 5.14, 22.366], [1.995, 6.556, 21.887], [1.997, 2.553, 23.463], [7.248, 10.391, 22.364], [3.746, 3.699, 23.891], [7.409, 10.034, 14.294], [3.654, 10.135, 13.787], [5.609, 0.371, 15.131], [8.822, 0.157, 15.902], [1.913, 0.119, 17.92], [10.271, 2.05, 15.394], [4.527, 3.946, 14.012], [7.427, 4.51, 12.966], [5.896, 10.192, 18.013], [9.37, 3.614, 13.862], [3.364, 7.111, 16.704], [1.827, 2.704, 15.877], [3.688, 4.067, 16.478], [9.153, 5.611, 15.168], [4.908, 6.198, 15.358], [0.384, 3.333, 18.245], [7.216, 6.448, 14.435], [8.274, 2.393, 16.578], [9.13, 1.491, 15.967], [10.497, 8.767, 11.547]]}, "structure_after_r2SCAN": {"cell_angstrom": [10.5, 10.5, 29.0], "elements": "Si O O O O Si Si O O O Si O Si O O Si Si O Si Si O O O O O O O Si O O Si O O O O O O O Si O Si Si O O Si O Si O O O O Si O O O O Si O O O Si O O Si O O Si O O Si Si Si O O O O Hf O O Hf Hf O O O O O Hf O O O O O Hf O O O Hf O O O O O O Hf O O Hf Hf Hf O O O O O Hf O O Hf Hf Hf O O Hf O O Hf O O O O Hf Hf O O Hf O Hf O Hf Hf O Hf Hf O Gd Gd O O O O O O O Gd Gd Gd O O O B Gd O B O", "tags": "11111010010010001101010101001101001111001001101010010010000111100101101111211121121112111212112221221111212212122111111222222121212211222212222211111111111111111111", "positions_angstrom": [[0.123, 4.6, 10.705], [8.3, 10.075, 11.853], [4.656, 0.392, 11.547], [8.588, 1.541, 13.412], [1.967, 4.002, 14.157], [1.683, 9.349, 5.83], [9.182, 6.832, 9.514], [3.358, 4.165, 8.426], [4.925, 0.256, 5.588], [8.367, 7.994, 10.286], [9.61, 0.079, 6.015], [5.833, 0.377, 8.055], [4.302, 1.989, 11.202], [0.012, 7.313, 8.707], [5.95, 8.423, 5.258], [5.747, 9.278, 8.325], [8.432, 3.026, 9.687], [5.713, 5.731, 11.546], [7.364, 8.308, 6.103], [6.56, 4.299, 11.55], [2.105, 6.207, 7.674], [3.167, 2.627, 12.195], [8.967, 1.576, 5.837], [3.874, 9.008, 15.792], [4.511, 8.769, 7.379], [5.663, 9.024, 9.908], [7.072, 8.589, 7.686], [4.584, 9.181, 5.785], [8.252, 1.936, 10.845], [2.209, 10.042, 12.253], [1.116, 0.447, 8.135], [5.577, 2.974, 11.434], [8.209, 4.13, 6.527], [3.106, 8.949, 5.107], [6.621, 4.256, 15.739], [3.245, 5.425, 12.268], [7.374, 4.181, 10.132], [5.894, 9.176, 12.825], [8.014, 2.541, 6.759], [8.266, 6.064, 8.427], [8.963, 8.576, 11.68], [0.682, 6.831, 7.302], [0.907, 7.991, 6.224], [10.561, 0.926, 11.663], [5.149, 9.264, 11.405], [1.533, 2.036, 8.12], [8.991, 1.054, 11.93], [8.243, 2.182, 8.331], [1.539, 5.036, 10.054], [2.145, 10.183, 7.142], [6.48, 2.259, 6.351], [0.992, 10.14, 11.247], [10.131, 0.107, 7.572], [10.202, 5.732, 6.646], [0.079, 3.919, 12.139], [7.892, 6.78, 5.933], [8.597, 5.654, 6.877], [3.987, 2.076, 7.16], [8.492, 9.428, 5.695], [9.69, 5.933, 10.755], [5.09, 4.55, 15.28], [3.788, 6.332, 9.794], [9.921, 3.63, 9.595], [5.31, 1.259, 6.792], [0.48, 10.253, 5.136], [3.673, 1.949, 9.729], [3.064, 2.584, 8.358], [1.288, 10.344, 9.644], [4.119, 7.97, 11.697], [2.675, 5.5, 8.993], [4.215, 6.366, 11.355], [3.178, 4.004, 13.098], [2.596, 5.521, 18.043], [7.399, 2.436, 18.96], [2.324, 9.349, 21.896], [7.37, 7.757, 19.003], [4.603, 0.249, 16.564], [0.554, 4.239, 17.006], [9.322, 9.349, 21.894], [7.864, 9.174, 17.514], [2.395, 6.651, 19.624], [4.074, 9.022, 23.708], [1.512, 8.364, 19.288], [4.056, 2.618, 19.942], [0.632, 0.545, 20.091], [2.319, 1.376, 21.694], [10.351, 6.092, 16.63], [0.504, 5.782, 19.94], [4.066, 5.379, 20.125], [5.823, 4.097, 21.894], [10.088, 2.903, 18.779], [9.324, 4.101, 21.898], [5.822, 6.497, 19.538], [5.812, 4.887, 18.253], [4.072, 1.33, 23.649], [0.572, 6.582, 23.659], [4.074, 10.462, 22.178], [7.578, 5.429, 20.138], [7.573, 6.581, 23.654], [2.324, 4.1, 21.893], [9.539, 10.201, 18.298], [7.55, 0.198, 20.121], [4.106, 10.552, 20.036], [5.779, 1.198, 19.474], [0.576, 3.771, 23.708], [8.474, 7.889, 13.054], [5.823, 7.876, 23.284], [0.572, 10.464, 22.179], [7.562, 3.813, 17.515], [7.572, 3.771, 23.71], [1.951, 2.897, 18.328], [0.572, 9.024, 23.708], [9.321, 1.377, 21.698], [4.753, 1.96, 17.741], [3.966, 3.964, 18.456], [1.302, 7.599, 16.474], [3.283, 1.076, 15.221], [9.234, 1.238, 19.588], [9.098, 6.536, 19.521], [9.322, 7.877, 23.285], [9.324, 6.628, 21.7], [4.074, 6.58, 23.656], [5.822, 2.625, 23.284], [5.82, 1.376, 21.698], [0.572, 1.33, 23.651], [2.52, 1.194, 19.547], [7.571, 9.022, 23.709], [9.673, 7.694, 17.831], [5.821, 6.624, 21.701], [4.3, 7.474, 18.648], [9.323, 2.625, 23.284], [2.322, 7.878, 23.288], [8.838, 5.331, 17.857], [7.488, 8.256, 15.815], [0.573, 5.216, 22.185], [5.824, 9.347, 21.892], [4.074, 5.214, 22.183], [7.574, 1.329, 23.655], [0.817, 9.201, 17.756], [7.574, 5.212, 22.182], [2.322, 6.628, 21.703], [2.323, 2.625, 23.28], [7.574, 10.463, 22.181], [4.073, 3.771, 23.708], [7.536, 10.01, 14.166], [3.759, 10.062, 13.758], [5.751, 0.347, 15.027], [8.753, 0.161, 15.992], [2.239, 0.151, 17.777], [10.503, 1.79, 15.416], [4.627, 3.88, 13.884], [7.525, 4.472, 12.862], [6.185, 10.249, 17.887], [9.463, 3.578, 13.904], [3.606, 7.024, 16.535], [2.021, 2.637, 15.825], [3.94, 4.145, 16.359], [9.332, 5.649, 15.051], [5.117, 6.183, 15.075], [0.641, 3.408, 18.113], [7.357, 6.466, 14.291], [8.5, 2.54, 16.32], [9.266, 1.447, 15.926], [10.549, 8.808, 11.482]]}, "run_times": ["melt and quench of 2 cells with the learned potential PET-MAD, 64 runs (164 atoms): 2,567 to 9,556 s each on 4 vCPUs (AMD EPYC, Intel Xeon).", "r²SCAN relaxation in VASP, 128 runs (164 atoms): 756 to 5,720 s each on 16 vCPUs (AMD EPYC, Intel Xeon).", "HSE06 single point in VASP, 4 runs (164 atoms): 1,456 to 2,248 s each on 16 vCPUs (AMD EPYC, Intel Xeon)."]}